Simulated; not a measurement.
{"formula": "La4PtSn", "space_group": "P2_1/m", "property": "Bader charges", "method": {"name": "r²SCAN, with Bader's analysis of the density", "program": "our DFT code", "known_error": "In our tests on over 100 crystals, our DFT code's and VASP's mean charges of an element differed by 0.01 e in the median, and by about 0.3 e at most, in perchlorates, where our DFT code's match a calculation with all the electrons."}, "notes": ["Sites are numbered by element in the order of the structure's list, and are given only where an element's atoms differ by 0.05 e or more.", "A Bader charge is not an oxidation state: in a salt it's usually smaller, and in an alloy it also counts how the atoms share the space.", "Our own script averages the atoms' charges, and gives any maximum of the density on a bond between two like atoms of a non-metal or metalloid to those atoms.", "Electrons between the atoms, as in an electride, count as an atom's unless the density has a maximum there.", "The values leave out spin–orbit coupling."], "caution": "The crystal's structure or ground state is in some doubt; see the notes after the results.", "structure": {"cell": {"a": 6.595, "b": 7.212, "c": 8.438, "beta": 94.4}, "sites": [["La", "2e", 0.102, 0.25, 0.0681], ["La", "2e", 0.8535, 0.25, 0.6233], ["La", "4f", 0.3964, 0.5045, 0.7744], ["Pt", "2e", 0.6777, 0.25, 0.9441], ["Sn", "2e", 0.2887, 0.25, 0.4435]], "relaxed_in": "r²SCAN", "starting_structure": "a calculated one from the Alexandria database"}, "values": {"mean_charges_e": {"La": 1.05, "Pt": -2.27, "Sn": -1.94}, "charges_of_unlike_sites_e": {"La1": 1.0, "La2": 1.2, "La3": 1.0}, "mean_basin_volumes_Å3": {"La": 29.4, "Pt": 35.7, "Sn": 46.7}}, "ground_state": {"method": "r²SCAN", "program": "our DFT code", "energy_above_hull_meV_per_atom": 71, "magnetic_order": "antiferromagnetic"}, "notes_on_the_results": {"notes": ["The remaining notes are on the crystal's structure and ground state.", "The crystal's relaxation moved far from the starting structure.", "DFT often gives a metal weak moments that the real one lacks, so this one's may not be real."]}, "run_times": {"this_property": ["Our DFT code, r²SCAN single point with Bader charges, 2 runs (12 atoms, 240 k-points, spin-polarised): 3.1 to 5.6 min each on 16 vCPUs (AMD EPYC)."]}}